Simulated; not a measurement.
{"title": "A matched pair for the selective deposition of HfO₂: Hf(NMe₂)₄, with SiMe₂(NMe₂)₂ as the inhibitor, on Pt(111) and on HfO₂", "precursor": "Hf(NMe₂)₄ [tetrakis(dimethylamido)hafnium]", "inhibitor": "SiMe₂(NMe₂)₂ [bis(dimethylamino)dimethylsilane]", "co-reactant": "H₂O [water]", "series": ["Selective deposition: Hf(NMe₂)₄ [tetrakis(dimethylamido)hafnium], after SiMe₂(NMe₂)₂ [bis(dimethylamino)dimethylsilane], on two surfaces. The first is each member in turn, and the second is amorphous HfO₂ with 6.7 OH per nm²", "Selective deposition: Hf(NMe₂)₄ [tetrakis(dimethylamido)hafnium], after each inhibitor, on two surfaces. The first is bare Pt(111), and the second is amorphous HfO₂ with 6.7 OH per nm²"], "method": "Plane-wave PAW DFT, on periodic slabs. Learned potentials quenched any glass and proposed the poses and paths, and r²SCAN+rVV10 refined the lowest, so it gives the structures, bond lengths and charges. The other functionals' energies are single points on those structures, with hybrids only where the slab has a gap. A lower pose or path may exist, and only a few sorts of first reaction were searched. On a layer those were up to three sorts at what is left of the surface, and one attack on the inhibitor.", "known_errors": "Such calculations failed our test of whether they predict a measured selectivity. A kinetic rule, which we fixed beforehand, turned their energies into a call of growth on one surface, on the other, or with no selectivity. It was right for 22 of 50 published cases (44%), where always saying “no selectivity” is right for 25. Of the 25 selective cases it got 6 and had 3 backwards, and it called 9 of the other 25 selective. Where all the functionals agreed it was right for 19 of 38. On 24 further cases it got 11, as does that same guess. This tests the slabs, the energies and that rule together, and says nothing of any one energy's accuracy. The simpler comparisons of rates that are given here weren't tested themselves, and neither they nor the methods' agreement should be read as a forecast of whether or where a film grows. Each surface is one small, ideal patch, which is taken to stay as it is. A rate is that of the most reactive site that was found, however scarce, so a face with few such sites can seem as reactive as one with many. Steps, grain boundaries, dirt, later reactions, the precursor's decomposition in the gas and the growth of nuclei are left out, so a ratio of first steps' rates isn't a film's selectivity. This method's transition states missed our check against measurements: r²SCAN+rVV10 put 18 of 19, mostly of small molecules on silicon and metals, lower against the gas than experiments do, and was off by 0.38 eV on average (76% of their mean size, or 3.7 decades in a rate at 250 °C), and rev-vdW-DF2 by 0.30 eV (59%). A second check judged r²SCAN+rVV10's mean errors by pass marks that we fixed beforehand. Its measurements are mostly of small molecules, and its desorptions mostly of weakly bound ones, near 200 K. The 55 free-energy barriers to desorption from metals were 22% off, mostly too high, which passes, but is no better than guessing one value for all (rev-vdW-DF2 was 30% off, mostly too low, and misses). Without Au and Ag r²SCAN+rVV10's error is 32%, which would miss. The 31 on bare oxides and graphite were 18% off, which passes (rev-vdW-DF2 was 29% off, and misses). The 20 prefactors of desorption were 1.5 decades off, mostly too high, which only just passes, but is no better than guessing one value for all. The 16 free-energy barriers to a first reaction on metals were 26% off, mostly too low, which misses (rev-vdW-DF2 was 26% off, mostly too low, and misses). The 14 free-energy barriers to a layer's decomposition on metals were 51% off, mostly too high, which misses, and is no better than guessing one value for all (rev-vdW-DF2 was 50% off, and misses). The worst was four times too high, in a perfect layer that left its fragments no free site, and 3 more layers gave no value. The 10 chances that a precursor reacts at a collision were 4.2 decades off, too high in 8, which misses, and is no better than guessing one value for all (rev-vdW-DF2 was 4.0 decades off, too high in 8, and misses). About half of those references are our estimates from the dose that saturates a face, whereas the calculation is for its best site. The 12 chances that H₂ or CH₄ reacts at a collision with a metal were 1.6 decades off, too high in 12, which passes (rev-vdW-DF2 was 1.0 decades off, too high in 10, and passes). The 43 full layers' densities were 27% off, which misses. On metals the outcome was right for 42 of 43 molecules that react on heating, and 18 of 27 that leave whole, which misses. Another 5 of its slowest cases hadn't ended. No rate was checked for a precursor of Mo, Ru or Hf, on a native oxide, or for any precursor on a layer.", "definitions": "Energies are electronic ones, in eV, with no zero-point term. A binding energy, a top and a reaction energy count from the surface and the molecule apart, and are negative where they lie lower. A reaction's top is its highest saddle, or what stands in for one, and its products may lie higher still. Its barrier is that top above the whole molecule's bound state, as it's given. No barrier was searched between that state and the gas or a path's start, so the desorption barrier is taken as the binding's size. A reaction's values are those of the site where its path was followed, and its product may lie lower at another. A table of the fastest reaction's rates takes each method's own fastest at each temperature. But on a layer each reaction's way in from the gas was followed too, and gives the top where it's the harder step. A layer's loss counts from the intact layer, with any co-reactant apart. It's that of one of the better-held molecules, so a weaker one may go sooner, and the last ones later. A method that has no value for it is given r²SCAN+rVV10's in the fates. Those and the uptakes are a freshly dosed layer's, before any co-reactant. A star marks what is bound to the surface, and ·H a molecule or ligand that has taken up a hydrogen.", "rates": {"about": "Rates are by transition-state theory, from each named method's energies on r²SCAN+rVV10's structures, with a value for each temperature. The spread is the range of the methods' logarithms. rev-vdW-DF2 and optB88-vdW are close kin, so their agreement shows little. Gases are ideal, with their translation, rigid rotation, symmetry number and spin. Calculated vibrations are r²SCAN+rVV10's harmonic ones, of the whole molecule and of the surface's light atoms that it engages. A small imaginary one counts as real, and any under 50 cm⁻¹ is raised to that. Estimated vibrations come from a rule of ours, which turns a gas's rigid motions into soft vibrations and is fitted to calculated ones, so their prefactors are only typical ones. On 919 calculated states, most of them outside that fit, it misses the free energy's thermal part by 12% on average (about 13-fold in a rate at 280 °C), and by far more with bulky ligands, so it's shifted to match a like calculated state where there is one. For a bulky precursor that is bonded or reacting on an insulator's layer, that shift instead comes from fits of ours to how tightly its structure is held, made on about 4,000 calculated states. With each face left out in turn, they miss those states' thermal part by 5% on average (about threefold in a rate at 250 °C). They're less sure in the most crowded states, and at a top that is no saddle. On a conductor's layer the same fits are used, and are less sure, since they were made on insulators. They're corrected there by half of their mean miss on the clean face, for that precursor or else for others. Every site is taken to cover 0.2 nm², to match the calculated one, to ignore its neighbours and to trap each molecule that strikes it while it's empty. Desorption follows from that by detailed balance. “At once” marks a constant over kT/h, about 10¹³ s⁻¹, where this theory fails and no spread is given. A reaction's rate is how fast an unreacted site is converted for good, if that were its only reaction. A product can fall back until its by-product leaves, or until a further step uses it up, which is assumed to take a second. Only the time that a site spends unreacted is counted, so a rate can exceed that step's. A reaction with no barrier, whose product lies below the bound molecule, is taken straight from the gas, with no wait as that molecule, so its rate is an upper limit. A layer's group that leaves as a molecule counts as lost only once it's in the gas. An H atom that splits off an arriving molecule on a metal is assumed not to return. The rate includes the wait for a molecule, so it can't exceed the collisions, and methods that all reach that limit may still differ on the barrier. Tunnelling, other conformers and a weakly bound molecule's free gliding are left out, so the spread isn't the whole error. These are single steps on an ideal face, and not rates of growth.", "celsius": [150, 250, 350], "pressures_Pa": {"precursor": 10, "inhibitor": 100, "co-reactant": 100}}, "surfaces": {"Pt(111)": {"is": "bare Pt(111)", "work_function_eV": {"r²SCAN+rVV10": 5.82}}, "HfO₂": {"is": "amorphous HfO₂ with 6.7 OH per nm²", "note": "This is one patch of 1.2 nm² of one glass, whose sites differ from each other and from other patches'.", "slab's_band_edges_from_the_vacuum_eV": {"r²SCAN+rVV10": {"highest_filled": -5.69, "lowest_empty": -1.4}, "HSE06-D3(BJ)": {"highest_filled": -6.39, "lowest_empty": -1.07}}}}, "precursor_on_the_clean_surfaces": {"Pt(111)": {"cell": "1.07 nm², 64 atoms before the gas, 3×3 k-points and 570 eV", "doubts": ["Some of these results are doubtful; see the notes after them."], "whole_molecule": {"held_by": "4 bonds between its Hf and the face's Pt and 2 bonds between its N and the face's Pt", "shortest_distances_Å": {"its Hf to the face's Pt": 2.8, "its N to the face's Pt": 2.09}, "its_most_stretched_bond": "Hf–N, by 15%", "bader_charge_of_the_bound_molecule_e": 0.65, "binding_energy_eV": {"r²SCAN+rVV10": -4.27, "rev-vdW-DF2": -3.48, "optB88-vdW": -3.66, "spread": "0.79 eV (19%)"}, "vibrations": "calculated", "desorption": {"log10_rate_constant_per_second": {"r²SCAN+rVV10": [-26.0, -16.5, -10.0], "rev-vdW-DF2": [-16.6, -8.9, -3.7], "optB88-vdW": [-18.7, -10.6, -5.1], "spread": [9.4, 7.6, 6.3]}}}, "fastest_reaction_by_r²SCAN+rVV10_at_250_C": {"equation": "Hf(NMe₂)₄ → C₈H₂₃HfN₄* + H*, by C–H scission", "doubts": ["Some of these results are doubtful; see the notes after them."], "sort": "scission of one of its C–H bonds", "lengths_at_its_top_Å": {"C–H, parting": 1.72}, "bader_charge_of_the_gas's_atoms_at_its_end_e": 0.57, "reaction_energy_eV": {"r²SCAN+rVV10": -4.41, "rev-vdW-DF2": -3.47, "optB88-vdW": -3.49, "spread": "0.94 eV (21%)"}, "vibrations": "calculated", "notes_on_the_results": {"doubts": ["By r²SCAN+rVV10 at 250 °C its H could return within a second, so its rate holds only if that H is carried off.", "Its reaction energy is that of a lower form of the product, to which no way was calculated."]}}, "other_reactions": [{"equation": "Hf(NMe₂)₄ → Hf(NMe₂)₃* + NMe₂*", "doubts": ["Some of these results are doubtful; see the notes after them."], "r²SCAN+rVV10": {"reaction_energy_eV": -3.76}, "notes_on_the_results": {"doubts": ["At 250 °C its product mostly falls back.", "One of its bonds parts where no saddle was located, so its saddle is that of another stage.", "On its path the molecule comes near its periodic image, so the values include that contact.", "Its reaction energy is that of a lower form of the product, to which no way was calculated."]}}], "notes_on_the_results": {"doubts": ["The program warned of the electronic state or energy of the bound molecule (unconfirmed nonmagnetic state)."]}}, "HfO₂": {"doubts": ["Some of these results are doubtful; see the notes after them."], "whole_molecule": {"held_by": "1 bond between its Hf and the face's O, 1 bond between its N and the face's Hf and 1 hydrogen bond between its N and the face's H", "shortest_distances_Å": {"its Hf to the face's O": 2.13, "its N to the face's Hf": 2.33, "its N to the face's H": 1.88}, "its_most_stretched_bond": "Hf–N, by 11%", "bader_charge_of_the_bound_molecule_e": 0.07, "binding_energy_eV": {"r²SCAN+rVV10": -2.19, "rev-vdW-DF2": -1.83, "optB88-vdW": -2.14, "HSE06-D3(BJ)": -2.18, "ωB97M-V": -2.24, "spread": "0.41 eV (19%)"}, "vibrations": "calculated", "desorption": {"log10_rate_constant_per_second": {"r²SCAN+rVV10": [-2.5, 2.2, 5.5], "rev-vdW-DF2": [1.7, 5.7, 8.3], "optB88-vdW": [-1.9, 2.7, 5.9], "HSE06-D3(BJ)": [-2.4, 2.3, 5.5], "ωB97M-V": [-3.2, 1.7, 5.0], "spread": [4.9, 4.0, 3.3]}}}, "fastest_reaction_by_r²SCAN+rVV10_at_250_C": {"equation": "O–H* + Hf(NMe₂)₄ → O–Hf(NMe₂)₃* + HNMe₂", "doubts": ["Some of these results are doubtful; see the notes after them."], "sort": "exchange of its NMe₂ with the face's O–H", "lengths_at_its_top_Å": {"O–H, parting": 1.1, "H–N, forming": 1.5, "Hf–O, forming": 2.56}, "desorption_barrier_of_the_by_product_eV": {"r²SCAN+rVV10": 1.08, "rev-vdW-DF2": 0.94, "optB88-vdW": 1.08, "HSE06-D3(BJ)": 0.92, "ωB97M-V": 1.17, "spread": "0.25 eV (23%)"}, "vibrations": "calculated and estimated", "notes_on_the_results": {"doubts": ["Another proposed path, which might be lower, came to nothing in DFT."]}}, "other_reactions": [{"equation": "Hf(NMe₂)₄ → HfC₈H₂₄N₄(H)*, with what it took from the face in brackets", "no_result": "DFT followed it, but its top, its product or its rate was unsound, so its values are left out. As calculated it wasn't clearly faster than those that are given, though it might be."}, {"equation": "Hf(NMe₂)₄ → Hf(NMe₂)₃* + NMe₂*", "no_result": "DFT followed it, but its top, its product or its rate was unsound, so its values are left out. As calculated it wasn't clearly faster than those that are given, though it might be."}], "notes_on_the_results": {"doubts": ["The face has rearranged under the bound molecule, in that 1 of its Hf–O bonds parted. The binding includes that, and no barrier to it was searched for."]}}}, "inhibitor_on_the_clean_surfaces": {"Pt(111)": {"cell": "1.07 nm², 64 atoms before the gas, 3×3 k-points and 570 eV", "doubts": ["Some of these results are doubtful; see the notes after them."], "whole_molecule": {"held_by": "2 bonds between its N and the face's Pt", "shortest_distances_Å": {"its N to the face's Pt": 2.23}, "its_most_stretched_bond": "Si–N, by 5%", "bader_charge_of_the_bound_molecule_e": 0.39, "binding_energy_eV": {"r²SCAN+rVV10": -2.08, "rev-vdW-DF2": -1.58, "optB88-vdW": -1.67, "spread": "0.50 eV (24%)"}, "vibrations": "calculated", "desorption": {"log10_prefactor_per_second_at_250_C": 20.8, "log10_rate_constant_per_second": {"r²SCAN+rVV10": [-2.9, 1.6, 4.7], "rev-vdW-DF2": [2.9, 6.4, 8.7], "optB88-vdW": [1.9, 5.6, 8.0], "spread": [5.8, 4.8, 4.0]}}}, "fastest_reaction_by_r²SCAN+rVV10_at_250_C": {"equation": "SiMe₂(NMe₂)₂ → C₆H₁₇N₂Si* + H*, by C–H scission", "doubts": ["Some of these results are doubtful; see the notes after them."], "sort": "scission of one of its C–H bonds", "lengths_at_its_top_Å": {"C–H, parting": 1.38}, "bader_charge_of_the_gas's_atoms_at_its_end_e": 0.22, "reaction_energy_eV": {"r²SCAN+rVV10": -2.44, "rev-vdW-DF2": -1.84, "optB88-vdW": -1.82, "spread": "0.62 eV (25%)"}, "vibrations": "calculated", "log10_prefactor_per_second_at_250_C": 12.4, "notes_on_the_results": {"doubts": ["By r²SCAN+rVV10 at 250 °C its H could return within a second, so its rate holds only if that H is carried off."]}}, "other_reactions": [{"equation": "SiMe₂(NMe₂)₂ → SiMe₂(NMe₂)* + NMe₂*", "doubts": ["Some of these results are doubtful; see the notes after them."], "r²SCAN+rVV10": {"reaction_energy_eV": -2.64}, "notes_on_the_results": {"doubts": ["Its reaction energy is that of a lower form of the product, to which no way was calculated."]}}], "notes_on_the_results": {"doubts": ["The program warned of the electronic state or energy of the bound molecule (unconfirmed nonmagnetic state)."]}}, "HfO₂": {"whole_molecule": {"held_by": "1 bond between its N and the face's Hf", "shortest_distances_Å": {"its N to the face's Hf": 2.64}, "its_most_stretched_bond": "Si–N, by 5%", "bader_charge_of_the_bound_molecule_e": 0.03, "binding_energy_eV": {"r²SCAN+rVV10": -1.23, "rev-vdW-DF2": -0.95, "optB88-vdW": -1.27, "HSE06-D3(BJ)": -1.35, "ωB97M-V": -1.39, "spread": "0.44 eV (36%)"}, "vibrations": "calculated", "desorption": {"log10_prefactor_per_second_at_250_C": 19.9, "log10_rate_constant_per_second": {"r²SCAN+rVV10": [6.8, 9.3, 11.0], "rev-vdW-DF2": [10.1, 12.0, "at once"], "optB88-vdW": [6.4, 9.0, 10.7], "HSE06-D3(BJ)": [5.3, 8.1, 10.0], "ωB97M-V": [5.0, 7.8, 9.7], "spread": [5.1, 4.2, null]}}}, "fastest_reaction_by_r²SCAN+rVV10_at_250_C": {"equation": "O–H* + SiMe₂(NMe₂)₂ → O–SiMe₂(NMe₂)* + HNMe₂", "sort": "exchange of its NMe₂ with the face's O–H", "lengths_at_its_top_Å": {"O–H, parting": 1.02, "H–N, forming": 1.61, "Si–O, forming": 2.42}, "reaction_energy_with_the_by_product_in_the_gas_eV": {"r²SCAN+rVV10": -1.39, "rev-vdW-DF2": -1.27, "optB88-vdW": -1.4, "HSE06-D3(BJ)": -1.47, "ωB97M-V": -1.35, "spread": "0.20 eV (14%)"}, "desorption_barrier_of_the_by_product_eV": {"r²SCAN+rVV10": 0.76, "rev-vdW-DF2": 0.74, "optB88-vdW": 0.87, "HSE06-D3(BJ)": 0.85, "ωB97M-V": 0.75, "spread": "0.13 eV (17%)"}, "vibrations": "calculated", "log10_prefactor_per_second_at_250_C": 11.0}, "other_reactions": [{"equation": "SiMe₂(NMe₂)₂ → SiMe₂(NMe₂)* + NMe₂*", "doubts": ["Some of these results are doubtful; see the notes after them."], "r²SCAN+rVV10": {"reaction_energy_eV": -0.83}, "notes_on_the_results": {"doubts": ["At 250 °C its product mostly falls back.", "Its reaction energy is that of a lower form of the product, to which no way was calculated."]}}]}}, "inhibitor_layers": {"Pt(111)": {"form": "a layer of SiC₆H₁₇N₂ from SiMe₂(NMe₂)₂, held by C–Pt and N–Pt bonds (SiMe₂(NMe₂)₂ → SiC₆H₁₇N₂* + ½ H₂)", "doubts": ["Some of these results are doubtful; see the notes after them."], "molecules_in_the_cell": 2, "molecules_per_nm2": 1.2, "height_Å": 5.2, "bonds_to_the_face": {"C–Pt": {"for_each_molecule": 1.0, "mean_Å": 2.06}, "N–Pt": {"for_each_molecule": 2.0, "mean_Å": 2.22}}, "share_of_the_face_hidden_from_above": 0.64, "widest_opening_from_above_Å": 6.0, "widest_opening_with_one_missing_Å": 7.9, "energy_of_adding_the_first_eV": {"r²SCAN+rVV10": -2.24, "rev-vdW-DF2": -1.73, "optB88-vdW": -1.76, "spread": "0.51 eV (23%)"}, "loss_by_heat": {"equation": "C₆H₁₇N₂Si* → CH₂* + C₅H₁₅N₂Si*", "doubts": ["Only the scission of one of each molecule's Si–C bonds was searched. Its other bonds may part far sooner.", "Some of these results are doubtful; see the notes after them."], "reaction_energy_eV": {"r²SCAN+rVV10": -0.03, "rev-vdW-DF2": 0.03, "optB88-vdW": 0.12, "spread": "0.15 eV"}, "vibrations": "calculated and estimated", "log10_rate_of_crossing_its_top_per_molecule_per_second": {"r²SCAN+rVV10": [-0.9, 1.8, 3.7], "rev-vdW-DF2": [-0.4, 2.3, 4.1], "optB88-vdW": [-1.5, 1.3, 3.3], "spread": [1.1, 1.0, 0.8]}, "notes_on_the_results": {"doubts": ["By r²SCAN+rVV10 at 250 °C its product mostly falls back, so its rate of crossing is an upper limit on its decomposing by this path.", "In C₆H₁₇N₂Si* → CH₂* + C₅H₁₅N₂Si* nothing was followed to the gas. Its products lie where the path ended, which may be far above their lowest places. So the molecule may decompose nearly as fast as it crosses that top."]}}, "loss_by_H₂O": {"equation": "C₆H₁₇N₂Si* + H₂O → SiMe₂(NMe₂)₂ + OH*", "doubts": ["Some of these results are doubtful; see the notes after them."], "reaction_energy_with_the_by_product_in_the_gas_eV": {"r²SCAN+rVV10": 2.09, "rev-vdW-DF2": 1.69, "optB88-vdW": 1.73, "spread": "0.40 eV (19%)"}, "vibrations": "calculated", "log10_rate_per_molecule_per_second": {"r²SCAN+rVV10": [-12.6, -8.5, -6.6], "rev-vdW-DF2": [-12.0, -9.2, -7.3], "optB88-vdW": [-12.2, -9.5, -7.5], "spread": [0.6, 1.0, 0.9]}, "notes_on_the_results": {"doubts": ["The layer is crowded, in that its weakest molecule gains 0.8 eV less than a lone one in r²SCAN+rVV10. Any one molecule's loss can relieve that, so a fast loss may only thin the layer."]}}, "notes_on_the_results": {"doubts": ["The layer that we call full hides 64% of the face, not counting the face's own groups, and has an opening 6.0 Å wide. Molecules in another form might fill that."]}}, "HfO₂": {"form": "a layer of SiC₄H₁₂N from SiMe₂(NMe₂)₂, held by Si–O bonds, in place of some of the face's H (SiMe₂(NMe₂)₂ + H* → SiC₄H₁₂N* + C₂H₇N)", "molecules_in_the_cell": 2, "molecules_per_nm2": 1.7, "height_Å": 3.8, "bonds_to_the_face": {"Si–O": {"for_each_molecule": 1.0, "mean_Å": 1.63}}, "hydrogen_bonds": {"the face's O–H to its N": {"for_each_molecule": 1.0, "mean_Å": 1.73}}, "share_of_the_face_hidden_from_above": 0.65, "widest_opening_from_above_Å": 3.9, "widest_opening_with_one_missing_Å": 8.4, "face's_protons_left_in_the_cell": {"O–H": 6}, "energy_of_adding_the_first_eV": {"r²SCAN+rVV10": -1.39, "rev-vdW-DF2": -1.26, "optB88-vdW": -1.4, "HSE06-D3(BJ)": -1.47, "ωB97M-V": -1.35, "spread": "0.21 eV (15%)"}, "loss_by_heat": {"equation": "C₄H₁₂NOSi* + H* → C₄H₁₃NOSi", "note": "In r²SCAN+rVV10 its top is crossed far faster than this, and the rate is set by the escape of what leaves.", "reaction_energy_with_the_by_product_adsorbed_eV": {"r²SCAN+rVV10": 0.96, "rev-vdW-DF2": 1.02, "optB88-vdW": 0.99, "HSE06-D3(BJ)": 0.99, "ωB97M-V": 0.86, "spread": "0.16 eV (17%)"}, "reaction_energy_with_the_by_product_in_the_gas_eV": {"r²SCAN+rVV10": 2.64, "rev-vdW-DF2": 2.44, "optB88-vdW": 2.71, "HSE06-D3(BJ)": 2.67, "ωB97M-V": 2.68, "spread": "0.27 eV (10%)"}, "vibrations": "calculated", "log10_rate_per_molecule_per_second": {"r²SCAN+rVV10": [-11.4, -5.6, -1.7], "rev-vdW-DF2": [-9.0, -3.6, 0.0], "optB88-vdW": [-12.2, -6.2, -2.2], "HSE06-D3(BJ)": [-11.7, -5.9, -1.9], "ωB97M-V": [-11.9, -6.0, -2.0], "spread": [3.2, 2.6, 2.2]}}, "loss_by_H₂O": {"equation": "C₄H₁₂NOSi* + H₂O → C₄H₁₃NOSi + OH*", "note": "In r²SCAN+rVV10 its top is crossed far faster than this, and the rate is set by the escape of what leaves.", "reaction_energy_with_the_by_product_adsorbed_eV": {"r²SCAN+rVV10": -0.1, "rev-vdW-DF2": -0.01, "optB88-vdW": -0.12, "HSE06-D3(BJ)": -0.01, "ωB97M-V": -0.11, "spread": "0.11 eV (110%)"}, "reaction_energy_with_the_by_product_in_the_gas_eV": {"r²SCAN+rVV10": 0.99, "rev-vdW-DF2": 0.94, "optB88-vdW": 1.13, "HSE06-D3(BJ)": 1.14, "ωB97M-V": 1.01, "spread": "0.20 eV (20%)"}, "vibrations": "calculated", "log10_rate_per_molecule_per_second": {"r²SCAN+rVV10": [-3.0, -0.9, 0.6], "rev-vdW-DF2": [-2.5, -0.4, 0.9], "optB88-vdW": [-4.8, -2.3, -0.6], "HSE06-D3(BJ)": [-4.9, -2.4, -0.7], "ωB97M-V": [-3.3, -1.1, 0.4], "spread": [2.4, 2.0, 1.6]}}}}, "precursor_on_a_full_layer": {"Pt(111)": {"note": "These take the layer as given, though r²SCAN+rVV10 doesn't show it to stay at 250 or 350 °C.", "not_searched": ["No further reaction was searched, since in the learned potential the precursor reacts freely with the face itself."], "whole_molecule": {"held_by": "bonding of its Hf to the face's Pt and bonding of its N to the face's Pt", "shortest_distances_Å": {"its Hf to the face's Pt": 2.89, "its N to the face's Pt": 2.08}, "height_of_its_Hf_above_the_undisturbed_layer's_highest_heavy_atom_Å": -1.9, "bader_charge_of_the_bound_molecule_e": 0.29, "binding_energy_eV": {"r²SCAN+rVV10": -1.64, "rev-vdW-DF2": -0.97, "optB88-vdW": -1.31, "spread": "0.67 eV (41%)"}, "vibrations": "estimated", "desorption": {"log10_prefactor_per_second_at_250_C": 24.8, "log10_rate_constant_per_second": {"r²SCAN+rVV10": [5.8, 9.5, 11.9], "rev-vdW-DF2": ["at once", "at once", "at once"], "optB88-vdW": [9.8, 12.7, "at once"]}}}, "fastest_reaction_by_r²SCAN+rVV10_at_250_C": {"equation": "Hf(NMe₂)₄ → C₈H₂₃HfN₄* + H*, by C–H scission", "doubts": ["Some of these results are doubtful; see the notes after them."], "sort": "scission of one of its C–H bonds", "lengths_at_its_top_Å": {"C–H, parting": 1.54}, "vibrations": "estimated", "log10_prefactor_per_second_at_250_C": 13.8, "notes_on_the_results": {"doubts": ["By r²SCAN+rVV10 at 250 °C its H could return within a second, so its rate holds only if that H is carried off.", "Its saddle wasn't followed down to the reactants and the products.", "Other bonds changed too, or an inhibitor was pushed up, and the energies include that."]}}}, "HfO₂": {"not_searched": ["The clean face's reaction Hf(NMe₂)₄ → Hf(NMe₂)₃* + NMe₂* wasn't searched here."], "whole_molecule": {"held_by": "no bond or hydrogen bond, going by distances", "shortest_distances_Å": {"its Hf to an inhibitor's H": 3.09}, "height_of_its_Hf_above_the_undisturbed_layer's_highest_heavy_atom_Å": 0.4, "bader_charge_of_the_bound_molecule_e": 0.01, "binding_energy_eV": {"r²SCAN+rVV10": -0.91, "rev-vdW-DF2": -0.74, "optB88-vdW": -1.16, "HSE06-D3(BJ)": -1.03, "ωB97M-V": -1.04, "spread": "0.42 eV (46%)"}, "vibrations": "estimated", "desorption": {"log10_prefactor_per_second_at_250_C": 19.1, "log10_rate_constant_per_second": {"r²SCAN+rVV10": [9.6, 11.4, 12.7], "rev-vdW-DF2": [11.6, 13.0, "at once"], "optB88-vdW": [6.6, 9.0, 10.6], "HSE06-D3(BJ)": [8.2, 10.3, 11.7], "ωB97M-V": [8.0, 10.1, 11.6], "spread": [5.0, 4.0, null]}}}, "other_reactions": [{"equation": "Hf(NMe₂)₄ → HfC₈H₂₄N₄(H)*, with what it took from the face in brackets", "doubts": ["Some of these results are doubtful; see the notes after them."], "notes_on_the_results": {"doubts": ["At 250 °C its product mostly falls back.", "Its product has a HfC₈H₂₅N₄ with no bond to the face or the layer. Whether that would stay wasn't calculated."]}}, {"equation": "O–[C₄H₁₂NSi]* + Hf(NMe₂)₄ → O–Hf(NMe₂)₃* + [C₄H₁₂NSi]NMe₂, where the inhibitor's group is in square brackets", "doubts": ["Some of these results are doubtful; see the notes after them."], "r²SCAN+rVV10": {"reaction_energy_with_the_by_product_in_the_gas_eV": -0.34}, "notes_on_the_results": {"doubts": ["Its saddle wasn't followed down to the reactants and the products.", "Other bonds changed too, or an inhibitor was pushed up, and the energies include that."]}}]}}, "precursor_on_a_layer_with_one_molecule_missing": {"Pt(111)": {"note": "These take the layer as given, though r²SCAN+rVV10 doesn't show it to stay at 250 or 350 °C.", "not_searched": ["No further reaction was searched, since in the learned potential the precursor reacts freely with the face itself."], "whole_molecule": {"held_by": "bonding of its Hf to the face's Pt and bonding of its N to the face's Pt", "shortest_distances_Å": {"its N to the face's Pt": 2.09, "its Hf to the face's Pt": 2.79}, "height_of_its_Hf_above_the_undisturbed_layer's_highest_heavy_atom_Å": -2.2, "bader_charge_of_the_bound_molecule_e": 0.57, "binding_energy_eV": {"r²SCAN+rVV10": -3.46, "rev-vdW-DF2": -2.65, "optB88-vdW": -2.85, "spread": "0.81 eV (23%)"}, "vibrations": "estimated", "desorption": {"log10_prefactor_per_second_at_250_C": 24.8, "log10_rate_constant_per_second": {"r²SCAN+rVV10": [-15.5, -7.8, -2.6], "rev-vdW-DF2": [-5.8, 0.1, 4.0], "optB88-vdW": [-8.2, -1.9, 2.4], "spread": [9.7, 7.9, 6.6]}}}, "fastest_reaction_by_r²SCAN+rVV10_at_250_C": {"equation": "Hf(NMe₂)₄ → C₈H₂₃HfN₄* + H*, by C–H scission", "doubts": ["Some of these results are doubtful; see the notes after them."], "sort": "scission of one of its C–H bonds", "lengths_at_its_top_Å": {"C–H, parting": 1.42}, "reaction_energy_eV": {"r²SCAN+rVV10": -3.6, "rev-vdW-DF2": -2.72, "optB88-vdW": -2.83, "spread": "0.88 eV (24%)"}, "vibrations": "estimated", "log10_prefactor_per_second_at_250_C": 13.3, "notes_on_the_results": {"doubts": ["By r²SCAN+rVV10 at 250 °C its H could return within a second, so its rate holds only if that H is carried off."]}}}, "HfO₂": {"not_searched": ["The clean face's reaction Hf(NMe₂)₄ → Hf(NMe₂)₃* + NMe₂* wasn't searched here."], "whole_molecule": {"held_by": "hydrogen bonding of its N to the face's H", "shortest_distances_Å": {"its N to the face's H": 1.82}, "height_of_its_Hf_above_the_undisturbed_layer's_highest_heavy_atom_Å": -1.7, "bader_charge_of_the_bound_molecule_e": 0.08, "binding_energy_eV": {"r²SCAN+rVV10": -1.45, "rev-vdW-DF2": -1.22, "optB88-vdW": -1.71, "HSE06-D3(BJ)": -1.71, "ωB97M-V": -1.49, "spread": "0.49 eV (34%)"}, "vibrations": "estimated", "desorption": {"log10_prefactor_per_second_at_250_C": 19.1, "log10_rate_constant_per_second": {"r²SCAN+rVV10": [3.1, 6.2, 8.2], "rev-vdW-DF2": [5.9, 8.4, 10.1], "optB88-vdW": [0.1, 3.7, 6.2], "HSE06-D3(BJ)": [0.0, 3.7, 6.1], "ωB97M-V": [2.7, 5.8, 7.9], "spread": [5.9, 4.7, 4.0]}}}, "fastest_reaction_by_r²SCAN+rVV10_at_250_C": {"equation": "O–H* + Hf(NMe₂)₄ → O–Hf(NMe₂)₃* + HNMe₂", "doubts": ["Some of these results are doubtful; see the notes after them."], "sort": "exchange of its NMe₂ with the face's O–H", "lengths_at_its_top_Å": {"O–H, parting": 1.16, "H–N, forming": 1.38, "Hf–O, forming": 2.03}, "reaction_energy_with_the_by_product_in_the_gas_eV": {"r²SCAN+rVV10": -1.95, "rev-vdW-DF2": -1.66, "optB88-vdW": -2.05, "HSE06-D3(BJ)": -2.17, "ωB97M-V": -2.04, "spread": "0.51 eV (26%)"}, "vibrations": "estimated", "log10_prefactor_per_second_at_250_C": 8.1, "notes_on_the_results": {"doubts": ["Other bonds changed too, or an inhibitor was pushed up, and the energies include that."]}}, "other_reactions": [{"equation": "Hf(NMe₂)₄ → HfC₈H₂₄N₄(H)*, with what it took from the face in brackets, where the product has changes beyond this equation (1 more N–H bond formed with the surface's H)", "doubts": ["Some of these results are doubtful; see the notes after them."], "r²SCAN+rVV10": {"reaction_energy_eV": -3.18}, "notes_on_the_results": {"doubts": ["Other bonds changed too, or an inhibitor was pushed up, and the energies include that."]}}, {"doubts": ["Its top is a structure with a sum of its reacting bonds' lengths held where, in DFT's own scan along that, the force on its spring changed sign.", "Some of these results are doubtful; see the notes after them."], "r²SCAN+rVV10": {"reaction_energy_with_the_by_product_in_the_gas_eV": -0.28}, "notes_on_the_results": {"doubts": ["Its top is a constrained structure, and no saddle.", "Other bonds changed too, or an inhibitor was pushed up, and the energies include that."]}}, {"equation": "Hf(NMe₂)₄ → its products* (H–N formed)", "doubts": ["Some of these results are doubtful; see the notes after them."], "r²SCAN+rVV10": {"reaction_energy_eV": -2.06}, "notes_on_the_results": {"doubts": ["No barrier was found.", "At 250 °C its product mostly falls back.", "That nothing hinders its way from the gas is the learned potential's finding alone.", "Other bonds changed too, or an inhibitor was pushed up, and the energies include that."]}}]}}, "comparison": {"about": "These are calculated steps on ideal slabs, and no forecast of whether or where a film grows, even where the methods agree. A rule that we built on such steps called 22 of 50 published cases of selective deposition rightly (44%), where always saying “no selectivity” gets 25. What follows comes from the same states as the rates above. The precursor's uptake is how often an empty site gains it for at least a second. Where the bound molecule stays that long, every collision is assumed to count, less any that a calculated saddle before that state turns back. Otherwise it's the collisions times the chance of its likeliest reaction that leaves its central atom there. It has a range where a product can fall back or carry that atom off, or where the whole molecule, if it ignored its neighbours, would fill most sites but leaves within a second, as the further step that uses that state up takes a second or no time. Where r²SCAN+rVV10 has a by-product leave within that second, its calculated exit is the further step, and gives no range. By our own criterion the inhibitor stays where a lone molecule takes the layer's form within 100 s at 100 Pa, and then can't return to the gas within a second. A form that loses an H to a metal, or an acidic one to a bare metallic nitride's N or a metal's adsorbed O (whose hop to the metal is assumed), stays instead unless it's over 0.2 eV uphill in free energy, with that H adsorbed or gone as H₂ at 0.1 Pa, and always where we lack the H's energy. The layer is then taken to be complete, unless heat removes one of its molecules, or takes one over the top of a scission on a metal (other than a β hydrogen's), within a second, which may only thin it, and the precursor then has no rate. Nor has it where a form that wouldn't last crosses such a top, or loses one of two fragments other than H, sooner than it returns to the gas. Otherwise, where no form stays the surface is taken to be clean, though a few molecules may still break there, and where only another form does, whose layer wasn't calculated, the precursor has no rate. A layer is full by our own cut-off on what a further molecule gains, and a missing molecule's site is as it was before the inhibitor came. Further bonds, cross-links and reactions of a molecule's leftover ligands are left out, and only a few sorts of loss were searched. A form that has given off a by-product is assumed not to return, though on a hydroxylated oxide it might, by taking a neighbouring OH's proton.", "the_inhibitor's_fate": {"Pt(111)": {"note": "These leave out a possible way of decomposing, which wasn't searched.", "r²SCAN+rVV10": ["stays", "thins or decomposes", "thins or decomposes"], "rev-vdW-DF2": ["stays", "thins or decomposes", "thins or decomposes"], "optB88-vdW": ["stays", "thins or decomposes", "thins or decomposes"]}, "HfO₂": {"r²SCAN+rVV10": ["stays", "stays", "stays"], "rev-vdW-DF2": ["stays", "stays", "stays"], "optB88-vdW": ["stays", "stays", "stays"], "HSE06-D3(BJ)": ["stays", "stays", "stays"], "ωB97M-V": ["stays", "stays", "stays"]}}, "log10_of_the_precursor's_uptake_on_Pt(111)_over_that_on_HfO₂": {"without the inhibitor": {"r²SCAN+rVV10": [0.0, 0.0, 0.0], "rev-vdW-DF2": [0.0, 0.0, 0.2], "optB88-vdW": [0.0, 0.0, 0.0], "spread": [0.0, 0.0, 0.2]}}, "at_250_C": {"the inhibitor": "By r²SCAN+rVV10, on Pt(111) the inhibitor thins or decomposes, and on HfO₂ it stays. On Pt(111) heat breaks up a better-held molecule of the layer in very roughly 10^-2 s (C₆H₁₇N₂Si* → CH₂* + C₅H₁₅N₂Si*, +0.0 eV), though its fragments may rejoin. What that leaves can differ from the calculated gap. On HfO₂ H₂O removes a better-held molecule of the layer in about 10^1 s (C₄H₁₂NOSi* + H₂O → C₄H₁₃NOSi + OH*, +1.0 eV). What that leaves can differ from the calculated gap. On HfO₂ one more molecule would still lower the free energy, by about 0.7 eV, so a real layer may be denser, and may block better. On HfO₂ each of its molecules keeps a reactive group on its Si, whose further reactions are left out. The film's own surface is like HfO₂, so in this model further doses of the inhibitor would fare on the film as they do there.", "without the inhibitor": "By r²SCAN+rVV10, on Pt(111) the precursor binds by 4.3 eV and stays, and is assumed to be taken up at every collision, which is an upper limit, as any barrier on its way in is left out. On HfO₂ the precursor is taken up by reacting (O–H* + Hf(NMe₂)₄ → O–Hf(NMe₂)₃* + HNMe₂), at about 10^4 s⁻¹. Its calculated uptake is within tenfold on the two by all 3 methods. It's over 1 s⁻¹ on both by all 3 methods."}}, "run_times": {"about": "Measured hours of all the calculations that this pair draws on, most of which other records share. A card is a GPU.", "programs": ["dft", "dft", "PET-MAD-S 1.6.0", "dft-python", "simple-dftd3 1.7"], "r²SCAN+rVV10": {"core_hours": 2685.33}, "rev-vdW-DF2": {"core_hours": 255.27}, "optB88-vdW": {"core_hours": 230.25}, "HSE06-D3(BJ)": {"core_hours": 99.77, "card_hours": 0.29}, "ωB97M-V": {"core_hours": 176.34, "card_hours": 0.7}, "searches, and other runs": {"core_hours": 765.32, "card_hours": 0.34}}}